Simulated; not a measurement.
{"formula": "KCoIrCl6", "space_group": "C2", "property": "effective masses", "method": {"name": "r²SCAN+U+rVV10 without spin–orbit coupling or phonons, as the bare bands' conductivity masses, averaged over each edge's carriers at 300 K", "program": "The DFT code and BoltzTraP2 26.3.1"}, "notes": ["A carrier's mass is the harmonic mean over directions.", "The distance to the next band is the least at one k-point, among the states within 0.1 eV of the edge.", "A density-of-states mass is that of one band with both spins which would hold as many carriers.", "Spin–orbit coupling on its heavy atoms can change the masses markedly.", "The moments are held in their order, which a real crystal may have lost at 300 K. Another order, even of nearly the same energy, can halve or double a heavy mass.", "Values are capped at 50 mₑ. A heavier mass is only rough, and the interpolation's noise can make it far too light.", "These masses can depend strongly on the U, and with the same U two codes differed by a quarter in one of our tests. Real carriers in such a crystal may hop as small polarons, which are left out.", "Coordinates of k are in the reciprocal axes of the conventional cell.", "The remaining notes are on the crystal's structure and ground state.", "The crystal's structure is within 0.1 Å of space group P312.", "In our tests on five chlorides and bromides, the gap in r²SCAN with a U was up to 1.5 eV too narrow.", "With spin–orbit coupling a gap in r²SCAN+U+rVV10 is usually too narrow, so it needn't be nearer the real one than the gap without.", "r²SCAN+U+rVV10 can choose the wrong magnetic order, or give one to a crystal that really has none.", "With a U, an order of the d orbitals can distort a crystal far more than it really does."], "caution": "Some of these results are doubtful; see the notes after them.", "values": {"electron_mass_mₑ": "over 50", "electron_masses_by_direction_mₑ": {"at 4° from a": "over 50", "along b": "over 50", "at 4° from the normal to the ab plane": "over 50"}, "electron_density_of_states_mass_mₑ": 23, "effective_density_of_conduction_states_at_300_K_per_cm3": 2.7e+21, "conduction_bottom_at": "zone-boundary point k = (0.5, 0.5, −0.5)", "distance_to_the_next_conduction_band_of_its_spin_eV": 0.25, "distance_to_the_conduction_bottom_of_the_other_spin_eV": 0.27, "hole_mass_mₑ": 5.5, "hole_masses_by_direction_mₑ": {"at 7° from a": 4.2, "along b": 6.1, "at 7° from the normal to the ab plane": 7.0}, "hole_density_of_states_mass_mₑ": 5.0, "effective_density_of_valence_states_at_300_K_per_cm3": 2.8e+20, "valence_top_at": "zone-boundary point k = (0, 1, 0)", "distance_to_the_next_valence_band_of_its_spin_eV": 0.01, "distance_to_the_valence_top_of_the_other_spin_eV": 0.02}, "structure": {"cell": {"a": 6.174, "b": 10.765, "c": 6.897, "beta": 90.06}, "sites": [["K", "2a", 0, 0, 0], ["Co", "2b", 0, 0.6669, 0.5], ["Ir", "2b", 0, 0.3339, 0.5], ["Cl", "4c", 0.1347, 0.4945, 0.6967], ["Cl", "4c", 0.1709, 0.1839, 0.6958], ["Cl", "4c", 0.1879, 0.8228, 0.6944]], "relaxed_in": "r²SCAN+U+rVV10 (U = 2.3 eV on Co)", "starting_structure": "a calculated one from the Alexandria database"}, "ground_state": {"method": "r²SCAN+U+rVV10", "program": "dft", "energy_above_hull_meV_per_atom": 25, "magnetic_order": "ferromagnetic", "kind_of_order_is_decided_in_this_method": false}, "notes_on_the_results": {"notes": ["Electrons, whose edge lies at the zone-boundary point k = (0.5, 0.5, −0.5): 68 mₑ at 4° from a, 160 along b and 390 at 4° from the normal to the ab plane, with a harmonic mean of 130. Their density-of-states mass, that of one band with both spins which would hold as many carriers as all their valleys do, is 22.7 mₑ. At the edge's own wavevector, the next band of its spin lies 0.35 eV higher. Among the states within 0.1 eV of the edge, that vertical distance falls to about 0.25 eV. The other spin's edge lies about 0.27 eV higher.", "The remaining notes are on the crystal's structure and ground state.", "The crystal's relaxation began in space group P312 with 9 atoms in the primitive cell, and didn't keep that symmetry.", "The magnetic order is undecided, since the lowest states are too close to rank with confidence."], "on_the_method": {"known_error": "We have no test on magnets or on bands as narrow as its electrons' and holes', whose masses depend strongly on the functional and the U, and whose real carriers often hop as small polarons."}}, "run_times": {"this_property": ["r²SCAN+U+rVV10 single point with band energies, 6 runs (9 atoms, 180 k-points, spin-polarised): from 23 s (bands at 1 k-point) to 64 s (bands at 320 k-points) on 16 vCPUs (Intel Xeon), summing to 4.5 min.", "BoltzTraP2, band interpolation and Boltzmann transport (9 atoms, 11 bands, 596 irreducible k-points): 7 s on 4 vCPUs (AMD EPYC).", "Together these used 72 vCPU-minutes."]}}